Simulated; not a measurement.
{"formula": "Li4CoO4", "space_group": "P-1", "property": "band gap", "method": {"name": "HSE06, without phonons or spin–orbit coupling", "program": "dft", "known_error": "In our tests on 44 magnetic insulators of 3d metals, HSE06 missed the measured gap, mostly an edge of absorption, by 0.7 eV on average, and was usually too wide."}, "notes": ["Whether the gap is direct is judged in the zone of the magnetic cell, which is twice as large as the crystal's primitive cell and folds its bands.", "Excitations within a partly filled d shell can absorb light far below this gap.", "The remaining notes are on the crystal's structure and ground state.", "r²SCAN+U can choose the wrong magnetic order, or give one to a crystal that really has none."], "structure": {"cell": {"a": 5.106, "b": 5.131, "c": 7.628, "alpha": 70.86, "beta": 82.96, "gamma": 68.38}, "sites": [["Li", "2i", 0.2203, 0.1104, 0.2067], ["Li", "2i", 0.2368, 0.9875, 0.5657], ["Li", "2i", 0.2451, 0.5785, 0.4144], ["Li", "2i", 0.2569, 0.7419, 0.9958], ["Co", "2i", 0.2208, 0.3375, 0.7697], ["O", "2i", 0.0033, 0.1178, 0.8064], ["O", "2i", 0.0171, 0.6937, 0.6227], ["O", "2i", 0.3394, 0.3428, 0.9764], ["O", "2i", 0.4926, 0.1991, 0.6129]], "relaxed_in": "r²SCAN+U (U = 2.3 eV on Co)", "starting_structure": "a calculated one from the Open Quantum Materials Database"}, "values": {"band_gap_eV": 3.02, "gap_type": "indirect", "least_direct_gap_eV": 3.07, "sizes_of_the_largest_moments_within_atomic_spheres_μB": {"Co": 3.07, "O": 0.39}}, "ground_state": {"method": "r²SCAN+U", "program": "dft", "energy_above_hull_meV_per_atom": 54, "band_gap_eV": 1.78, "magnetic_order": "antiferromagnetic", "kind_of_order_is_decided_in_this_method": false}, "run_times": {"this_property": ["HSE06 single point with band energies (36 atoms, 24 k-points, bands at 4 k-points, spin-polarised): 86 s on 16 vCPUs (Intel Xeon)."]}}